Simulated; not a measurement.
{"material": "amorphous SiO₂/largely crystalline HfO₂ with an oxide layer of 75% Al and 25% Ge", "family": "dipole layers between amorphous silica and largely crystalline hafnia", "design": {"dopant": "Ge", "codopant": "Al", "share": 75}, "added_cations_1e14_per_cm2": {"Al": 5.44, "Ge": 1.81}, "method": "Learned potentials made this structure. NEP89 quenched the two films, and PET-MAD relaxed them, and then, with every mass set to 25 u, melted the middle of the stack at 5000 K, held it at 3200 K for 4.5 ps, cooled it to 1400 K in 9 ps and then to 100 K, and relaxed it. r²SCAN at 500 eV (PAW, Γ point, dipole correction) then relaxed it for up to 12 steps, towards 0.12 eV/Å. Atoms tagged 0 stayed where the potentials put them, and those tagged 2 moved as one body. The undoped stacks' and crystalline oxides' values were calculated beforehand in the DFT code, with the same PAW files. A threshold shift is the vacuum step of a blank, which is the same stack with a layer of HfO₂, less this stack's.", "check_against_measurements": "This method missed its check: for six elements, differences between mean shifts were 0.32 V off, where 0.25 was allowed and predicting no change gives 0.44. That supports a large change's direction, and not its size. The other quantities are unchecked. Measured with Al alone, in other stacks: +40 mV for each 10¹⁴/cm² (Suarez-Segovia et al., IEEE Electron Device Letters), and +0.12 V for 0.56 nm of its oxide (Zheng et al., IEEE Transactions on Electron Devices, 2022). No measured shift was compared for Ge.", "limits": "There is no silicon channel, gate metal or fixed charge, and the layer was put at the interface by hand. The potentials have no explicit long-range electrostatics. PET-MAD's energies favour large dipoles more than r²SCAN's do, so it probably exaggerates differences between layers. The slab's free faces can set its gap. The melt's height is fixed by an assumed volume for each oxide, which the added thickness mostly repeats.", "note": "This is one small glass. Its step scatters from glass to glass by 0.6 to 1.2 V, depending on the layer, so only the mean of many is a prediction. A state's shares are as the DFT code divides it among the atoms, and another division would give other shares.", "zero_of_the_shifts": "The blank only adds HfO₂ to HfO₂, which should shift nothing, yet its vacuum step lies 0.26 ± 0.05 V from that of the stack with no layer, for an unknown cause. So the zero of these shifts is unsure by about that much, and those from the blank were mostly more negative than the measured ones.", "threshold_shift_of_all_cells_V": {"mean": 0.224, "standard_error": 0.083, "cells": 125, "mean_from_the_stack_with_no_layer": 0.476}, "r2SCAN": {"vacuum_step_hafnia_less_silica_eV": -2.258, "slab_gap_eV": 3.854, "highest_filled_state_shares": {"Si": 0.01, "O": 0.95, "Hf": 0.03, "Ge": 0.0, "Al": 0.01}, "lowest_empty_state_shares": {"Si": 0.0, "O": 0.48, "Hf": 0.52, "Ge": 0.0, "Al": 0.0}, "threshold_shift_V": 0.75, "largest_force_left_eV_per_angstrom": 0.102, "dopants": {"Al": {"effective_coordination_number": 4.18, "oxygen_bond_angstrom": 1.8, "share_of_its_oxygens_on_Si": 0.41, "share_of_its_oxygens_on_Hf": 0.59}, "Ge": {"effective_coordination_number": 3.98, "oxygen_bond_angstrom": 1.744, "share_of_its_oxygens_on_Si": 0.5, "share_of_its_oxygens_on_Hf": 0.25}}, "Si_O_Si_bridges": 40, "oxygens_on_one_Si": 17, "O_O_bonds": 0}, "structure_from_the_learned_potentials": {"cell_angstrom": [10.5, 10.5, 29.0], "elements": "Si O O O O O O Si O Si O O Si O Si Si O O O O O O O Si O Si Si Si O Si O O Si O Si O O O Si Si O O O O O O Si Si O O O O O O Si Si O O O O O Si Si O O O O Si O Si O Si O Hf Hf O Hf Hf Hf O O Hf Hf O O Hf Hf O Hf O O O O O O O Hf O Hf Hf O O O Hf O O O O O O Hf O O Hf O O O Hf O O O Hf O O O Hf O Hf O O O O O O O Hf Hf O Hf Hf O O O O Ge O Al O O Ge O O O Al O O Al Al O O O Al O O Al", "tags": "000101010101000101100110101010011100000101101001111000110010110010111110122221212221221211212122211112212211221111111222222112211121212112212111111111111111111111111", "positions_angstrom": [[4.192, 7.309, 6.454], [10.113, 2.678, 7.13], [5.676, 0.878, 5.332], [6.374, 1.971, 12.502], [7.445, 2.252, 6.837], [4.462, 6.826, 14.854], [2.158, 2.069, 6.608], [3.108, 6.914, 13.833], [2.629, 6.923, 6.226], [1.658, 8.75, 11.934], [1.363, 6.406, 8.554], [1.899, 4.982, 10.738], [7.486, 5.762, 8.788], [6.693, 7.176, 8.675], [5.198, 10.013, 6.151], [8.161, 0.307, 9.966], [8.448, 8.192, 6.587], [7.831, 5.13, 10.235], [10.164, 6.315, 10.613], [10.499, 6.681, 6.187], [5.989, 3.708, 5.464], [4.191, 0.864, 11.094], [1.93, 7.631, 10.794], [3.377, 1.341, 7.404], [1.729, 9.029, 17.357], [1.363, 6.176, 6.926], [9.116, 9.267, 12.636], [5.959, 2.256, 6.214], [3.554, 6.132, 12.489], [1.162, 3.162, 7.29], [6.44, 9.789, 7.172], [8.799, 5.221, 12.628], [1.238, 3.535, 10.399], [8.822, 10.347, 11.391], [8.837, 1.728, 7.434], [5.156, 6.067, 6.094], [8.263, 9.516, 8.99], [6.666, 4.734, 7.834], [5.213, 7.354, 9.292], [7.311, 5.538, 16.68], [4.788, 8.552, 5.548], [4.109, 4.003, 14.288], [4.921, 6.014, 10.19], [4.737, 2.256, 7.314], [6.592, 0.552, 10.188], [1.644, 3.34, 8.845], [6.424, 5.077, 6.24], [7.353, 2.258, 13.768], [9.085, 10.018, 14.066], [1.958, 10.149, 11.179], [0.134, 8.736, 12.41], [8.926, 6.031, 8.105], [8.643, 1.626, 9.042], [3.774, 10.405, 6.82], [5.114, 2.967, 13.1], [9.243, 5.06, 11.095], [4.245, 7.67, 8.051], [7.83, 5.786, 5.739], [5.098, 8.625, 10.291], [1.404, 4.589, 6.603], [10.403, 7.404, 15.978], [1.218, 6.35, 10.159], [8.938, 6.659, 6.594], [8.978, 0.225, 6.822], [8.13, 7.983, 12.72], [2.813, 1.052, 8.901], [10.145, 3.715, 10.772], [2.702, 0.936, 10.522], [1.911, 2.245, 11.098], [4.79, 5.486, 11.707], [6.018, 5.885, 12.771], [8.029, 9.513, 7.38], [7.899, 9.566, 19.988], [9.589, 1.636, 23.242], [4.341, 9.469, 22.14], [0.842, 8.03, 23.665], [6.09, 1.634, 23.242], [1.285, 0.581, 17.025], [9.589, 6.885, 23.24], [5.702, 9.743, 12.761], [2.591, 8.353, 21.848], [7.839, 9.472, 22.144], [2.591, 6.882, 23.238], [5.359, 1.795, 19.172], [0.837, 5.59, 23.607], [0.84, 4.219, 22.139], [9.359, 5.761, 19.327], [7.835, 5.592, 23.614], [3.51, 1.602, 19.815], [0.83, 9.606, 20.022], [7.841, 2.784, 23.668], [9.46, 3.752, 18.403], [6.09, 3.105, 21.852], [6.414, 3.609, 14.123], [7.841, 8.034, 23.668], [4.34, 8.031, 23.666], [7.839, 4.222, 22.142], [4.406, 4.644, 19.988], [8.42, 10.39, 15.89], [6.243, 10.447, 19.237], [8.229, 1.686, 19.937], [2.59, 3.102, 21.847], [4.338, 2.781, 23.666], [5.545, 8.26, 16.283], [7.835, 0.343, 23.616], [9.578, 0.383, 21.657], [7.524, 0.824, 17.643], [2.484, 1.76, 16.079], [0.843, 2.781, 23.666], [2.586, 0.378, 21.656], [2.583, 5.28, 19.426], [0.2, 7.123, 18.837], [6.043, 6.314, 17.468], [7.674, 2.81, 18.414], [0.346, 1.573, 18.523], [2.473, 3.079, 19.069], [10.182, 1.324, 15.8], [0.841, 9.469, 22.14], [9.589, 8.357, 21.853], [6.085, 0.382, 21.656], [0.837, 0.34, 23.609], [4.34, 4.22, 22.139], [2.587, 5.628, 21.655], [7.368, 8.756, 15.934], [4.288, 9.845, 20.105], [6.09, 6.882, 23.241], [6.084, 5.631, 21.654], [6.132, 5.909, 19.56], [0.714, 4.561, 20.051], [1.358, 2.825, 13.879], [4.341, 0.34, 23.612], [7.368, 4.362, 19.785], [6.091, 8.355, 21.853], [3.28, 7.087, 19.064], [9.578, 5.632, 21.655], [2.597, 8.976, 19.211], [9.491, 0.233, 19.511], [9.59, 3.106, 21.853], [2.59, 1.633, 23.239], [0.616, 5.631, 15.939], [4.34, 5.589, 23.611], [2.792, 0.437, 18.465], [7.774, 6.873, 19.828], [9.929, 4.182, 15.374], [5.444, 10.146, 11.112], [9.766, 9.794, 17.511], [0.697, 3.36, 18.615], [6.918, 1.051, 14.816], [1.986, 6.075, 14.623], [10.311, 2.662, 14.618], [8.918, 2.404, 13.567], [1.456, 4.826, 17.608], [5.493, 9.068, 18.056], [2.924, 2.613, 14.634], [4.244, 1.673, 13.777], [2.591, 8.364, 13.254], [5.442, 5.274, 14.454], [0.111, 8.221, 17.464], [4.707, 9.74, 15.387], [4.744, 3.86, 11.78], [7.054, 5.992, 15.075], [7.698, 6.409, 13.242], [8.682, 5.984, 17.366], [6.972, 3.97, 16.877], [5.337, 0.229, 14.132]]}, "structure_after_r2SCAN": {"cell_angstrom": [10.5, 10.5, 29.0], "elements": "Si O O O O O O Si O Si O O Si O Si Si O O O O O O O Si O Si Si Si O Si O O Si O Si O O O Si Si O O O O O O Si Si O O O O O O Si Si O O O O O Si Si O O O O Si O Si O Si O Hf Hf O Hf Hf Hf O O Hf Hf O O Hf Hf O Hf O O O O O O O Hf O Hf Hf O O O Hf O O O O O O Hf O O Hf O O O Hf O O O Hf O O O Hf O Hf O O O O O O O Hf Hf O Hf Hf O O O O Ge O Al O O Ge O O O Al O O Al Al O O O Al O O Al", "tags": "000101010101000101100110101010011100000101101001111000110010110010111110122221212221221211212122211112212211221111111222222112211121212112212111111111111111111111111", "positions_angstrom": [[4.192, 7.309, 6.454], [10.113, 2.678, 7.13], [5.676, 0.878, 5.332], [6.342, 2.165, 12.481], [7.445, 2.252, 6.837], [4.506, 7.159, 14.762], [2.158, 2.069, 6.608], [3.14, 7.189, 13.766], [2.629, 6.923, 6.226], [1.63, 8.878, 11.87], [1.363, 6.406, 8.554], [1.923, 5.061, 10.733], [7.486, 5.762, 8.788], [6.693, 7.176, 8.675], [5.198, 10.013, 6.151], [8.154, 0.327, 9.939], [8.448, 8.192, 6.587], [7.839, 5.144, 10.236], [10.167, 6.395, 10.577], [10.499, 6.681, 6.187], [5.989, 3.708, 5.464], [4.143, 0.796, 11.136], [1.909, 7.727, 10.764], [3.377, 1.341, 7.404], [1.846, 9.63, 17.209], [1.363, 6.176, 6.926], [9.157, 9.444, 12.588], [5.959, 2.256, 6.214], [3.544, 6.348, 12.444], [1.162, 3.162, 7.29], [6.44, 9.789, 7.172], [8.813, 5.409, 12.587], [1.273, 3.606, 10.398], [8.902, 10.489, 11.337], [8.837, 1.728, 7.434], [5.156, 6.067, 6.094], [8.263, 9.516, 8.99], [6.666, 4.734, 7.834], [5.213, 7.354, 9.292], [7.44, 5.992, 16.461], [4.788, 8.552, 5.548], [4.172, 4.356, 14.225], [4.837, 6.011, 10.101], [4.737, 2.256, 7.314], [6.582, 0.542, 10.194], [1.644, 3.34, 8.845], [6.424, 5.077, 6.24], [7.386, 2.563, 13.666], [9.138, 10.285, 13.968], [1.801, 10.268, 11.083], [0.137, 8.802, 12.43], [8.926, 6.031, 8.105], [8.643, 1.626, 9.042], [3.774, 10.405, 6.82], [5.135, 3.238, 13.067], [9.265, 5.139, 11.069], [4.245, 7.67, 8.051], [7.83, 5.786, 5.739], [5.128, 8.579, 10.365], [1.404, 4.589, 6.603], [10.55, 8.024, 15.784], [1.225, 6.42, 10.148], [8.938, 6.659, 6.594], [8.978, 0.225, 6.822], [8.116, 8.214, 12.635], [2.813, 1.052, 8.901], [10.179, 3.796, 10.784], [2.688, 0.993, 10.51], [1.991, 2.344, 11.101], [4.738, 5.647, 11.651], [6.009, 6.112, 12.629], [8.029, 9.513, 7.38], [7.958, 10.211, 19.828], [9.666, 2.361, 23.048], [4.418, 10.194, 21.947], [0.919, 8.756, 23.471], [6.167, 2.359, 23.048], [1.323, 1.163, 16.875], [9.666, 7.61, 23.046], [5.755, 9.919, 12.807], [2.668, 9.078, 21.654], [7.916, 10.197, 21.95], [2.667, 7.607, 23.044], [5.493, 2.417, 18.92], [0.913, 6.315, 23.413], [0.917, 4.944, 21.945], [9.43, 6.356, 19.117], [7.912, 6.317, 23.42], [3.635, 2.27, 19.593], [0.902, 10.265, 19.834], [7.918, 3.51, 23.474], [9.5, 4.345, 18.304], [6.167, 3.83, 21.658], [6.459, 3.915, 14.0], [7.918, 8.759, 23.474], [4.416, 8.756, 23.472], [7.915, 4.947, 21.948], [4.476, 5.323, 19.794], [8.507, 10.784, 15.749], [6.322, 10.999, 19.01], [8.319, 2.336, 19.81], [2.667, 3.827, 21.653], [4.415, 3.506, 23.472], [5.587, 8.688, 16.178], [7.912, 1.068, 23.422], [9.655, 1.108, 21.463], [7.662, 1.34, 17.557], [2.446, 2.432, 15.994], [0.919, 3.506, 23.472], [2.662, 1.103, 21.462], [2.641, 5.927, 19.22], [0.3, 7.7, 18.654], [6.181, 6.759, 17.262], [7.657, 3.399, 18.32], [0.402, 2.2, 18.344], [2.546, 3.721, 18.885], [10.231, 1.757, 15.601], [0.917, 10.194, 21.946], [9.665, 9.082, 21.659], [6.162, 1.107, 21.462], [0.913, 1.065, 23.415], [4.417, 4.945, 21.945], [2.663, 6.353, 21.461], [7.404, 9.186, 15.861], [4.373, 10.541, 19.911], [6.167, 7.608, 23.047], [6.161, 6.356, 21.46], [6.183, 6.65, 19.362], [0.793, 5.202, 19.876], [1.371, 3.235, 13.653], [4.417, 1.065, 23.418], [7.389, 5.058, 19.573], [6.168, 9.081, 21.659], [3.373, 7.732, 18.875], [9.654, 6.357, 21.461], [2.685, 9.63, 19.055], [9.546, 0.875, 19.308], [9.666, 3.832, 21.659], [2.667, 2.358, 23.045], [0.506, 6.149, 15.81], [4.416, 6.314, 23.417], [2.862, 1.081, 18.3], [7.875, 7.535, 19.529], [9.946, 4.598, 15.2], [5.446, 10.136, 11.129], [9.866, 10.334, 17.379], [0.753, 3.979, 18.438], [6.974, 1.396, 14.766], [1.998, 6.392, 14.569], [10.336, 3.099, 14.421], [8.938, 2.709, 13.409], [1.456, 5.433, 17.435], [5.608, 9.45, 17.998], [2.906, 3.081, 14.475], [4.214, 2.006, 13.74], [2.645, 8.623, 13.154], [5.487, 5.611, 14.358], [0.257, 8.794, 17.287], [4.73, 10.18, 15.349], [4.695, 4.031, 11.73], [7.115, 6.37, 14.868], [7.698, 6.63, 13.083], [8.845, 6.483, 17.059], [7.098, 4.435, 16.658], [5.37, 0.587, 14.028]]}, "run_times": ["melt and quench of 2 cells with the learned potential PET-MAD, 64 runs (165 atoms): 2,256 to 6,742 s each on 4 vCPUs (AMD EPYC, Intel Xeon).", "r²SCAN relaxation, 128 runs (165 atoms): 96 to 715 s each on 16 vCPUs (AMD EPYC, Intel Xeon).", "HSE06 single point, 4 runs (165 atoms): 383 to 537 s each on 16 vCPUs (AMD EPYC)."]}